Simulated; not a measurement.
{"property": "capture of carriers at a defect's level", "host": "β-Ga₂O₃", "formula": "Ga2O3", "space_group": "C2/m", "defect": "Zn on a site of Ga next to a vacancy of Ga", "symbol": "Zn_Ga–v_Ga", "level": "(+1/0)", "lies_on": "site 1 of Ga's 2 kinds (4 O at a mean 1.84 Å in the crystal) and site 1 of Ga's 2 kinds (4 O at a mean 1.84 Å in the crystal)", "series": ["Capture at the levels of Zn_Ga–v_Ga in β-Ga₂O₃", "Capture at the (+1/0) level of Zn_Ga in β-Ga₂O₃, alone and with a neighbouring defect", "Capture at the (+1/0) level of v_Ga in β-Ga₂O₃, alone and with a neighbouring defect"], "method": "Every value is calculated by DFT, and not measured, in our plane-wave PAW DFT code. Each is under its method's name: the screened hybrid HSE06; DD-r²SCAN, which is r²SCAN with a share of 1/ε∞ = 0.265 of unscreened exact exchange; the middle-range hybrid HISS; or plain r²SCAN, whose gap is too narrow. The cell has 170 sites, on r²SCAN's lattice, with one mean-value k-point and smooth cutoffs centred on 510 eV (HSE06 and HISS) and 540 eV (DD-r²SCAN and r²SCAN). Each charge's start came from a search of many sites, shapes and spins in r²SCAN and HSE06, on an earlier build, or from further HSE06 relaxations that bettered it. HSE06 relaxed those starts. To find two states that a downhill path joins, one charge's structure is then given the other charge and relaxed. Each method relaxed both states at those spins, and followed each along the line through the minima, with closed shells kept unpolarised. Lower electronic states were searched for at both minima's structures, and not at the other points. The points take a looser SCF tolerance than the default, which moved a test's energy by under 0.2 meV. Where the carrier leaves its orbital on the defect, the difference of the two curves is extended as a straight line. Levels have Kumagai and Oba's correction (Phys. Rev. B 89, 195205), and count from that method's own band edges. The ions beyond the cell are added, as a second vibration that a point charge displaces, to the relaxation energies, Huang–Rhys factors, light, barriers and cross-sections. Cross-sections follow Alkauskas, Yan and Van de Walle (Phys. Rev. B 90, 075202), on each method's anharmonic curves. All take HSE06's electron–phonon coupling with the bands within 26 meV of the edge, uncorrected for the cell's charge, and a point charge's Sommerfeld factor at HSE06's harmonic mean mass. That analysis is by our own code. There is no spin–orbit coupling, dispersion term, vibrational entropy or narrowing of the gap by vibrations.", "lab_check": {"result": "This kind missed most of the marks that were set before it was compared with measurements. Only its levels passed. The figures are HSE06's, mostly for Si, Ge and GaN, and no gate oxide or silicon nitride was checked.", "levels": "Passed in HSE06 and DD-r²SCAN, and missed in the other two. 55 of 57 were found, and missed by 0.13 eV on average (10% of the gap), and by up to 0.67. DD-r²SCAN's missed by 0.13, HISS's by 0.18 and r²SCAN's by 0.28. Differences within a host missed by 0.14 eV, which is 90% of their mean size, though those over 0.2 eV had the right sign in 93% of pairs. The only three in oxides (Ga₂O₃ and ZnO) were all about 0.4 eV too shallow (34 to 71% of their depth). HSE06's gaps of GaN and AlN are 8% too narrow, and the other hybrids' 5 to 16% too wide. Oxides' gaps may be further off.", "relaxation_energies": "Missed. 20 were too large by 0.17 eV on average (53% of the measured mean), as an offset and not a factor, and the other hybrids' were larger still. In GaN about 0.07 eV of that comes from how the measured ones are defined. Changes within a host were good to 28%, and those over 0.1 eV had the right sign in 96% of pairs. Ten phonon energies were 37% too low, largely as they leave out the ions beyond the cell.", "light": "Missed. All 16 energies were too low, by 0.45 eV on average (17%; DD-r²SCAN's missed by 12% and HISS's by 11%) and by up to 1.3 in ZnO, though changes over 0.2 eV within a host all had the right sign. Ten widths in GaN were within 11% on average, but their order was unreliable.", "cross_sections": "Missed badly. 30 of 44 got a value. The 16 that release under three times their relaxation energy were off by a median factor of 10, and by up to 10⁵. The other 14 were off by a median factor of about 6,000, and by up to 10¹⁰ or more, nearly all too low, as were all 7 at attractive centres.", "barriers": "Missed. The cross-sections' own had a value for only 11, which missed by 0.02 eV on average, or as much as their size. Of the 16 classical barriers on the curves, 8 were under 0.1 eV, and the rest were 0.12 to 2.3 eV. So a high barrier or a small cross-section here doesn't show that the real capture is slow."}, "known_error": "A random sample, of 69 levels of 25 defects, was repeated in HSE06 in a cell about twice as large, at one k-point. In gaps over 2 eV the levels moved by 0.3% of the gap on average, the relaxation energies by 1.5% of their mean and the barriers by 5% of theirs. In narrower gaps those were 1.3%, 7% and 27%, the last mostly in a few cases. Cross-sections typically moved under twofold, but at worst by over 10⁵ (in Ge). By the later, fuller set of those repeats, about one in nine distances between the minima, and one in seven Huang–Rhys factors, moved by 10% or more. Searching 26 crossings in all coordinates changed their barriers by about 20% of their mean, and lowered 5 by over 0.1 eV. In a small cell, VASP's HSE06 repeated 172 sums of the two relaxation energies to 0.3% of their mean in the wider gaps, and to 0.5% in the narrower. In one more it ended in another electronic state, and was 55% higher. A barrier that rests on an extended curve is rough. Searching 61 defects again, with three times the random moves, found a lower state at 7 of their 183 stable charges (4%).", "definitions": "Q is the mass-weighted distance along the straight line from the higher charge's minimum (x = 0) to the lower's (x = 1). A charge's relaxation energy is its energy at the other's structure above its own minimum. Its phonon energy is from the cell's curvature along Q about that minimum, and its Huang–Rhys factor counts the phonons in its relaxation. A barrier on the curves is the least classical energy at which the two states meet, with the carrier at its band's edge. Tunnelling or a crossing off the line can make a real activation energy far lower, and a repulsive centre's field adds to it. Marcus's is (released − λ)²/4λ, for the mean relaxation energy λ, where the two are within twofold. A capture is inverted if it releases more than the final charge's relaxation energy. Light's energies are vertical ones, between the level and that band's edge. They're given where they lie in the gap and both charges keep the carrier on the defect, and don't show that it glows. A width is at half height, for a Gaussian. It takes one vibration along the line for all those in the cell, and so is narrower than they would give wherever soft and stiff ones both take part. A cross-section is for direct capture by many phonons alone, into one final structure, and is the coefficient over √(3kT/m), with the density-of-states mass. It leaves out capture through excited or hydrogen-like states, other vibrations, Auger capture and light, so a real one can be far larger. The carrier is taken to be in its band, though many oxides trap holes by themselves. A host's atom between the sites, with an empty site beside it, has sometimes just swung aside by about 1 Å, with its bonds whole. A small v is a vacancy.", "notes_with_values_in_HSE06_unless_they_name_another_method": ["In this host HSE06 traps a hole with no defect, about 0.24 eV from its band's edge. So a defect binds one only by as much as its level is deeper than that.", "Some of these results are doubtful; see the notes after them."], "band_gap_eV": {"HSE06": 4.21, "DD-r²SCAN": 5.54, "HISS": 5.39, "r²SCAN": 3.02}, "level_above_valence_band_eV": {"HSE06": 1.67, "DD-r²SCAN": 2.53, "HISS": 2.37, "r²SCAN": 0.8}, "distance_between_the_minima_u½Å": {"HSE06": 2.45, "DD-r²SCAN": 2.46, "HISS": 2.54, "r²SCAN": 2.34}, "longest_move_of_an_atom_Å": {"HSE06": 0.17, "DD-r²SCAN": 0.17, "HISS": 0.17, "r²SCAN": 0.16}, "part_of_each_relaxation_energy_from_ions_beyond_the_cell_eV": 0.3, "states": [{"charge": 1, "net_spin_μB": 1, "structure_in_HSE06": "One Zn lies on a 4-fold site of Ga, with 4 O at 1.85 to 2.08 Å. A 4-fold site of Ga is empty, 3.62 Å from the Zn. Of the host's other atoms, these have drawn together: O–O from 2.81 to 1.45 Å and O–O from 2.81 to 1.45 Å.", "relaxation_is_a_rough_one_from_an_extended_curve_in": "r²SCAN", "relaxation_energy_eV": {"HSE06": 1.26, "DD-r²SCAN": 1.35, "HISS": 1.41, "r²SCAN": 0.96}, "phonon_energy_meV": {"HSE06": 36, "DD-r²SCAN": 37, "HISS": 37, "r²SCAN": 35}, "Huang_Rhys_factor": {"HSE06": 30.0, "DD-r²SCAN": 32.0, "HISS": 34.0, "r²SCAN": 23.0}}, {"charge": 0, "net_spin_μB": 0, "structure_in_HSE06": "One Zn lies on a 4-fold site of Ga, with 4 O at 1.85 to 2.08 Å. A 4-fold site of Ga is empty, 3.63 Å from the Zn. Of the host's other atoms, these have drawn together: O–O from 2.81 to 1.45 Å and O–O from 2.81 to 1.45 Å.", "relaxation_energy_eV": {"HSE06": 1.32, "DD-r²SCAN": 1.38, "HISS": 1.44, "r²SCAN": 1.19}, "phonon_energy_meV": {"HSE06": 40, "DD-r²SCAN": 41, "HISS": 41, "r²SCAN": 39}, "Huang_Rhys_factor": {"HSE06": 29.0, "DD-r²SCAN": 30.0, "HISS": 32.0, "r²SCAN": 27.0}}], "electron_capture": {"reaction": "Zn_Ga–v_Ga(+1) + e⁻ → Zn_Ga–v_Ga(0)", "centre": "attractive", "energy_released_eV": {"HSE06": 2.54, "DD-r²SCAN": 3.02, "HISS": 3.02, "r²SCAN": 2.22}, "Marcus's_barrier_eV": {"HSE06": 0.3, "DD-r²SCAN": 0.5, "HISS": 0.45, "r²SCAN": 0.31}, "emitted_light_eV": {"HSE06": 1.21, "DD-r²SCAN": 1.63, "HISS": 1.58, "r²SCAN": 1.04}, "its_width_at_0_K_eV": {"HSE06": 0.58, "DD-r²SCAN": 0.59, "HISS": 0.6, "r²SCAN": 0.55}, "absorbed_light_that_frees_the_carrier_eV": {"HSE06": 3.8, "DD-r²SCAN": 4.37, "HISS": 4.43}, "doubts_on_the_cross_section": "An attractive centre often captures much faster through its hydrogen-like states.", "direct_multiphonon_cross_section_at_300_K_cm²": {"HSE06": 2.4e-18, "DD-r²SCAN": 1.8e-20, "HISS": 4.8e-20, "r²SCAN": 8.8e-18}, "its_range_among_the_hybrids_in_decades": 2.1, "in_HSE06": {"coupling_eV_per_u½Å": 0.0073, "coupling_taken_at": "Zn_Ga–v_Ga(0)", "Sommerfeld_factor_at_300_K": 7.7, "coefficient_at_300_K_cm³_per_s": 5.4e-11, "cross_section_cm²": {"150 K": 9.9e-19, "450 K": 6.7e-18}, "its_activation_energy_near_300_K_eV": 0.06}}, "hole_capture": {"reaction": "Zn_Ga–v_Ga(0) + h⁺ → Zn_Ga–v_Ga(+1)", "centre": "neutral", "energy_released_eV": {"HSE06": 1.67, "DD-r²SCAN": 2.53, "HISS": 2.37, "r²SCAN": 0.8}, "barrier_rests_on_an_extended_curve_in": "HSE06, DD-r²SCAN and r²SCAN", "barrier_on_the_curves_eV": {"HSE06": 0.04, "r²SCAN": 0.01}, "Marcus's_barrier_eV": {"HSE06": 0.03, "DD-r²SCAN": 0.25, "HISS": 0.16, "r²SCAN": 0.02}, "emitted_light_eV": {"HSE06": 0.41, "DD-r²SCAN": 1.17, "HISS": 0.96}, "its_width_at_0_K_eV": {"DD-r²SCAN": 0.59, "HISS": 0.6}, "absorbed_light_that_frees_the_carrier_eV": {"HSE06": 3.0, "DD-r²SCAN": 3.91, "HISS": 3.81, "r²SCAN": 1.98}, "direct_multiphonon_cross_section_at_300_K_cm²": {"HSE06": 2.7e-16, "DD-r²SCAN": 8.7e-19, "HISS": 9.3e-18, "r²SCAN": 5.4e-16}, "its_range_among_the_hybrids_in_decades": 2.5, "in_HSE06": {"coupling_eV_per_u½Å": 0.0052, "coupling_taken_at": "Zn_Ga–v_Ga(+1)", "Sommerfeld_factor_at_300_K": 1.0, "coefficient_at_300_K_cm³_per_s": 1.6e-09, "cross_section_cm²": {"150 K": 3.2e-16, "450 K": 2.6e-16}, "its_activation_energy_near_300_K_eV": 0.0}}, "agreement_between_methods": {"the_level_lies": {"in the gap's lower half": "HSE06, DD-r²SCAN, HISS and r²SCAN"}, "the_lower_barrier_on_the_curves_is": {"the hole's": "HSE06, DD-r²SCAN, HISS and r²SCAN"}, "the_electron's_capture_is": {"inverted": "HSE06, DD-r²SCAN, HISS and r²SCAN"}, "the_hole's_capture_is": {"inverted": "HSE06, DD-r²SCAN and HISS", "not inverted": "r²SCAN"}, "range_of_λ_among_the_hybrids_as_percent_of_its_mean": 10}, "atoms_in_HSE06": {"orbital_that_takes_the_carrier": "By Löwdin's projections at x = 0.5 and one k-point, which can make like atoms differ, it has 85% on O1 (mostly p), and 1% on the half of the atoms that is furthest from the defect.", "bonds_and_near_distances_that_change_most_Å_from_+1_to_0": ["Ga3–O1 1.983 → 1.820", "O1–Ga2 1.980 → 1.819", "Ga2–O12 2.016 → 2.178", "O10–Ga3 2.017 → 2.177", "O9–Ga4 2.118 → 2.023", "Ga1–O11 2.110 → 2.024", "O1–O8 3.469 → 3.554", "O1–O7 3.468 → 3.537"], "columns": "atom | place at x = 0, in Å from the defect's middle | move to x = 1, in Å | moments at x = 0 and 1, in μB | Bader charges likewise", "about_those_places": "The cell is periodic, and some of these atoms lie nearer to each other, or to the defect's middle, by their images in the next cell than by these places."}, "curves_in_HSE06": {"columns": "x | Q in u½Å | the cell's energy in eV above its own minimum, of Zn_Ga–v_Ga(+1) | of Zn_Ga–v_Ga(0). Brackets mark a point that the curve leaves out, as one charge's electrons are changing their state there or before it, and a dash one that wasn't obtained.", "points": ["-1.66 | -4.07 | 2.615 | 6.229", "-1.23 | -3.00 | 1.405 | 4.531", "-0.80 | -1.96 | 0.599 | 3.089", "-0.38 | -0.94 | 0.137 | 1.893", "0.00 | 0.00 | 0.000 | 1.026", "0.25 | 0.61 | 0.059 | 0.592", "0.50 | 1.22 | 0.239 | 0.270", "0.75 | 1.83 | 0.542 | 0.069", "1.00 | 2.45 | 0.964 | 0.000", "1.36 | 3.32 | (1.674) | 0.152", "1.71 | 4.17 | – | 0.615", "2.05 | 5.01 | – | 1.416", "2.40 | 5.86 | – | 2.618"]}, "host_crystal": {"primitive_cell_Å": ["0.0000 3.0398 0.0000", "-1.3888 0.0000 5.6410", "6.1283 -1.5199 0.0022"], "supercell_matrix": [[-2, -2, -1], [-4, 1, 0], [1, -1, -2]], "nearest_image_Å": 12.6, "means_over_directions_in_r²SCAN": {"optical_permittivity": 3.78, "static_permittivity": 11.0, "mean_longitudinal_optical_phonon_meV": 80}, "masses_of_one_band_and_valley_in_HSE06": {"electron": {"density_of_states": 0.27, "harmonic_mean": 0.27}, "hole": {"density_of_states": 3.7, "harmonic_mean": 3.6}}}, "notes_on_the_results": {"notes_with_values_in_HSE06_unless_they_name_another_method": ["The search for starts, in HSE06 or r²SCAN, met a state well under its own lowest Zn_Ga–v_Ga(+1), at this charge or another, in which the host had rearranged further or another defect had formed. That state wasn't taken as a start.", "Zn_Ga–v_Ga(0) is never the lowest charge (a negative U), by at least 0.04 eV: +1 and -2 are equal at 1.64 eV from the valence band's edge, though their lowest states and its own aren't all on one kind of site.", "The search for starts, in HSE06 or r²SCAN, met a state a little under its own lowest Zn_Ga–v_Ga(0), at this charge or another, in which the host had rearranged further or another defect had formed. That state wasn't taken as a start.", "In the search for starts Zn_Ga–v_Ga(0) had another spin within 0.1 eV, so its spin is undecided.", "In r²SCAN the search's lowest Zn_Ga–v_Ga(0) had a net spin of 2 μB, but that method's values here are at HSE06's spin."]}, "run_times": ["HSE06 relaxation and search for lower electronic states in our DFT code, 3 runs (169 atoms): 21 to 33 s each on one H100.", "HSE06 in our DFT code: both charges' relaxations, the points of both curves, and the searches for lower electronic states (169 atoms): 215 s on one H100.", "HSE06 relaxation of the perfect supercell, and band edges in the primitive cell, in our DFT code (170 atoms): 19 s on one H200.", "HSE06 electron–phonon couplings with the band edges in our DFT code (169 atoms): 180 s on one H100.", "DD-r²SCAN in our DFT code: both charges' relaxations, the points of both curves, and the searches for lower electronic states (169 atoms): 325 s on one H100.", "DD-r²SCAN relaxation of the perfect supercell, and band edges in the primitive cell, in our DFT code (170 atoms): 17 s on one H200.", "HISS in our DFT code: both charges' relaxations, the points of both curves, and the searches for lower electronic states (169 atoms): 294 s on one H100.", "HISS relaxation of the perfect supercell, and band edges in the primitive cell, in our DFT code (170 atoms): 51 s on one H200.", "r²SCAN in our DFT code: both charges' relaxations, the points of both curves, and the searches for lower electronic states (169 atoms): 1,109 s on 32 vCPUs (AMD EPYC 9755).", "r²SCAN relaxation of the perfect supercell, and band edges in the primitive cell, in our DFT code (170 atoms): 20 s on 32 vCPUs (AMD EPYC)."]}